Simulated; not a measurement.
{"formula": "K2CuNbS4", "space_group": "Fddd", "property": "relaxed structure and ground state", "method": {"name": "r²SCAN0", "program": "dft", "in_general": "The crystal is relaxed with density functional theory in a plane-wave PAW code, using r²SCAN0, a hybrid of r²SCAN with a quarter of exact exchange, with spin. DFT starts from a learned potential's guess (PET-MAD or PET-OMat) where that lies near the starting structure, and from the starting structure too where the guess goes far. A few collinear magnetic orders are tried wherever a moment survives, and the relaxation keeps the starting symmetry unless such an order lowers it. All this is at 0 K, for perfectly ordered crystals, without zero-point energy, spin–orbit coupling, a Hubbard U or long-range dispersion forces. Here r²SCAN relaxes each crystal first and searches its magnetic orders. r²SCAN0 then relaxes it again on a coarser k-mesh, and its energy is corrected to the usual mesh by the change that r²SCAN shows between the two. In HSE06, where we tested it, that leaves an error of about 2 meV per atom in an insulator, and up to 20 in a metal. Where both functionals give a crystal no moments and a gap of over 0.15 eV, and r²SCAN shows that the coarser mesh displaces its structure, that is corrected in the same way."}, "structure": {"origin_choice": 2, "cell": {"a": 5.564, "b": 13.201, "c": 23.149}, "sites": [["K", "16g", 0.125, 0.125, 0.4462], ["Cu", "8a", 0.125, 0.125, 0.125], ["Nb", "8b", 0.125, 0.125, 0.625], ["S", "32h", 0.1144, 0.2752, 0.9304]], "relaxed_in": "r²SCAN0", "starting_structure": "a measured one from the Crystallography Open Database", "before_relaxation": {"space_group": "Fddd", "origin_choice": 2, "cell": {"a": 5.585, "b": 13.132, "c": 23.126}, "sites": [["K", "16g", 0.125, 0.125, 0.4465], ["Cu", "8a", 0.125, 0.125, 0.125], ["Nb", "8b", 0.125, 0.125, 0.625], ["S", "32h", 0.1139, 0.274, 0.931]]}}, "values": {"volume_Å3_per_atom": 26.57, "density_g_per_cm3": 2.84, "formation_energy_eV_per_atom": -1.304, "band_gap_eV": 3.97, "least_direct_gap_eV": 4.13, "magnetic_order": "none"}, "measured": ["Measured at an unlisted temperature: a = 5.585 Å, b = 13.132 Å and c = 23.126 Å (Zeitschrift für Kristallographie 211, 931, 1996; COD 8103944). The relaxed volume is 0.2% larger. In the measured cell, the relaxed fractional coordinates put every atom within 0.03 Å of its measured place."], "notes_on_the_results": {"notes": ["Relaxed K₂CuNbS₄: space group Fddd, 16 atoms in the primitive cell, 26.57 Å³ per atom, 2.84 g/cm³", "Neighbours: K has 8 S at 3.39 to 3.54 Å. Cu has 4 S at 2.34 Å and 2 Nb at 2.78 Å [CuS₄ tetrahedron, angles 103 to 114°]. Nb has 4 S at 2.27 Å and 2 Cu at 2.78 Å [NbS₄ tetrahedron]. S has 1 Nb at 2.27 Å, 1 Cu at 2.34 Å (Nb–S–Cu 74°) and 4 K at 3.39 to 3.54 Å. The shortest K–Cu distance is 3.94 Å and K–Nb 3.94 Å.", "Formation energy: −1.304 eV per atom, from bcc K (space group Im-3m), fcc Cu (space group Fm-3m), bcc Nb (space group Im-3m) and orthorhombic S₈ (space group Fddd).", "Magnetism: no moments.", "r²SCAN had relaxed the crystal to 26.52 Å³ per atom.", "Band gap (r²SCAN0): 3.97 eV, indirect, from a point near k = (0.48, 0, 0.09) to the zone-boundary point k = (0, 0, 1). The least direct gap is 4.13 eV, at a point near k = (0.47, 0, 0). On this structure r²SCAN's gap is 2.27 eV, and its least direct gap is 2.44 eV. Here k is in the reciprocal axes of the conventional cell."]}, "run_times": {"this_calculation": ["r²SCAN single point, 4 runs (16 atoms): from 6 s (15 k-points) to 41 s (20 k-points, spin-polarised) on 4 vCPUs (Intel Xeon), summing to 98 s.", "r²SCAN relaxation (16 atoms, 20 k-points, 4 steps): 29 s on 4 vCPUs (Intel Xeon).", "r²SCAN0 relaxation (16 atoms, 15 k-points, 5 steps): 56 s on 16 vCPUs (Intel Xeon).", "r²SCAN single point with band energies (16 atoms, 20 k-points, bands at 43 k-points): 8 s on 16 vCPUs (Intel Xeon).", "r²SCAN single point with band energies (16 atoms, 20 k-points, bands at 27 k-points): 12 s on 4 vCPUs (Intel Xeon).", "r²SCAN0 single point with band energies (16 atoms, 30 k-points, bands at 2 k-points): 66 s on 16 vCPUs (Intel Xeon).", "Together these used 44 vCPU-minutes."]}}